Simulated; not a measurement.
{"formula": "MnInF4", "space_group": "P-1", "property": "electric field gradients and quadrupole couplings", "method": {"name": "r²SCAN+U (U = 1.7 eV on Mn)", "program": "dft", "known_error": "In our tests on 74 crystals, none a known magnet or with a U, 83 quadrupole couplings lay typically 10% from the measured ones, but small ones can be far off, and in four salts with nearly degenerate d orbitals Fe's Mössbauer splittings were mostly 1.6 to 3 times too large."}, "notes": ["The gradients are for atoms at rest. Vzz is the tensor's principal value of largest size. A coupling is the size of eQVzz/h, for the isotope's tabulated quadrupole moment Q (Stone, IAEA, INDC(NDS)-0833, 2021). A site's number counts its element's sites in the structure's order.", "Spin–orbit coupling is left out, which can move the gradients at and beside In. In our tests it moved some heavy elements' by next to nothing, and Bi's in Bi₂Se₃ by over half.", "The gradients are those of the magnetic state, whose order, uneven filling of the orbitals or slight distortion can give a site a gradient or an asymmetry that the structure's symmetry forbids. Where it makes a site's atoms differ, the largest is given. An NQR line leaves out the hyperfine field of that order, which would split it.", "The remaining notes are on the crystal's structure and ground state.", "In our tests on five chlorides and bromides, the gap in r²SCAN with a U was up to 1.5 eV too narrow. We have tested no fluoride, whose gap may be several eV too narrow.", "r²SCAN+U can choose the wrong magnetic order, or give one to a crystal that really has none."], "caution": "Some of these results are doubtful; see the notes after them.", "values": {"sites": {"Mn1": {"Vzz_1e21_V_per_m2": 3.3, "asymmetry": 0.21, "isotope": "55Mn", "quadrupole_coupling_size_MHz": 26.4, "highest_NQR_line_MHz": 7.84}, "Mn2": {"Vzz_1e21_V_per_m2": -6.43, "asymmetry": 1.0, "isotope": "55Mn", "quadrupole_coupling_size_MHz": 51.3, "highest_NQR_line_MHz": 13.6}, "In": {"Vzz_1e21_V_per_m2": -16.6, "asymmetry": 0.34, "Vzz_axis": "at 33° to its shortest bond (to F)", "isotope": "115In", "quadrupole_coupling_size_MHz": 309, "highest_NQR_line_MHz": 51.0}, "F1": {"Vzz_1e21_V_per_m2": -4.26, "asymmetry": 0.64}, "F2": {"Vzz_1e21_V_per_m2": -6.65, "asymmetry": 0.84}, "F3": {"Vzz_1e21_V_per_m2": 6.69, "asymmetry": 0.91}, "F4": {"Vzz_1e21_V_per_m2": 7.66, "asymmetry": 0.68}}}, "structure": {"cell": {"a": 5.142, "b": 5.072, "c": 6.855, "alpha": 106.76, "beta": 111.11, "gamma": 99.29}, "sites": [["Mn", "1a", 0, 0, 0], ["Mn", "1e", 0.5, 0.5, 0], ["In", "2i", 0.1961, 0.7278, 0.4948], ["F", "2i", 0.0655, 0.0718, 0.7251], ["F", "2i", 0.1213, 0.6256, 0.8991], ["F", "2i", 0.4318, 0.2396, 0.1935], ["F", "2i", 0.4955, 0.7914, 0.3511]], "relaxed_in": "r²SCAN+U (U = 1.7 eV on Mn)", "starting_structure": "a calculated one from the Alexandria database"}, "ground_state": {"method": "r²SCAN+U", "program": "dft", "energy_above_hull_meV_per_atom": 54, "magnetic_order": "antiferromagnetic"}, "notes_on_the_results": {"notes": ["By Löwdin's projections, In's p orbital along the axis of Vzz holds 0.51 electrons, and the two across it 0.30 each on average. These counts move charge from anions to cations, so they compare only between sites with like neighbours, and to about 0.03 electron. In our tests such counts followed large changes of a gradient, but not always those of about 10%.", "Where the asymmetry is near 1, Vzz's sign and axis say little."]}, "run_times": {"this_property": ["r²SCAN+U single point with electric field gradients (24 atoms, 162 k-points, spin-polarised): 40 s on 16 vCPUs (AMD EPYC).", "r²SCAN+U single point (24 atoms, 162 k-points, spin-polarised): 40 s on 16 vCPUs (AMD EPYC).", "Together these used 21 vCPU-minutes."]}}